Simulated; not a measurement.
{"formula": "K3CdB5O10", "space_group": "P2_1/c", "property": "the gap and the moments in a hybrid functional", "method": {"name": "a hybrid functional, starting from the crystal as relaxed in r²SCAN", "program": "dft", "settings": {"hybrid": "r2SCANh"}, "run_in": "r²SCANh", "as_run": ["The DFT code calculated the crystal as relaxed in r²SCAN, with no atom moved, in r²SCANh, which has 10% exact exchange at every range, with the rest of exchange and correlation from r²SCAN."], "in_general": "Bands and any moments are made self-consistent in the hybrid from the ground state's magnetic order, with atoms held and without spin–orbit coupling. The less a crystal screens, the more exact exchange it needs. In our tests against 125 nonmagnetic solids' measured gaps, HSE06 was mostly nearer where PBE0 gave under 5 eV, which averaged 0.5 too wide. PBE0 was nearer above. Beyond 6.5 eV both fell short. The DFT code gives the levels and the moments, and our own scripts find the band edges among them."}, "notes": ["The DFT code calculated the crystal as relaxed in r²SCAN, with no atom moved, in r²SCANh, which has 10% exact exchange at every range, with the rest of exchange and correlation from r²SCAN."], "structure": {"cell": {"a": 7.563, "b": 18.825, "c": 8.364, "beta": 120.75}, "sites": [["K", "4e", 0.1064, 0.0778, 0.132], ["K", "4e", 0.1334, 0.0636, 0.6959], ["K", "4e", 0.3076, 0.7471, 0.0735], ["Cd", "4e", 0.4113, 0.5891, 0.3638], ["B", "4e", 0.0251, 0.1858, 0.3461], ["B", "4e", 0.2748, 0.2178, -0.0123], ["B", "4e", 0.3558, 0.5718, 0.9839], ["B", "4e", 0.3765, 0.565, 0.7007], ["B", "4e", 0.4003, 0.1544, 0.5513], ["O", "4e", 0.07, 0.2415, 0.8836], ["O", "4e", 0.1619, 0.6667, 0.2866], ["O", "4e", 0.1802, 0.1372, 0.4466], ["O", "4e", 0.2748, 0.5462, 0.0815], ["O", "4e", 0.2811, 0.5457, 0.8017], ["O", "4e", 0.3275, 0.5279, 0.5452], ["O", "4e", 0.3057, 0.1477, 0.0033], ["O", "4e", 0.4298, 0.2319, 0.5656], ["O", "4e", 0.5024, 0.6246, 0.0487], ["O", "4e", 0.5067, 0.6226, 0.7608]], "relaxed_in": "r²SCAN", "starting_structure": "a measured one from the Crystallography Open Database"}, "values": {"band_gap_by_r²SCANh_in_eV": 5.38}, "notes_on_the_results": {"notes": ["Band gap (r²SCANh): 5.38 eV, indirect, from a point near k = (0.33, 0, −0.4) to Γ. The least direct gap is 5.44 eV, at Γ. r²SCAN's own gap is 4.50 eV, and its least direct gap is 4.56 eV. Here k is in the reciprocal axes of the conventional cell."]}, "run_times": {"this_calculation": ["r²SCANh single point with band energies (76 atoms, 6 k-points, bands at 7 k-points): 94 s on 32 vCPUs (AMD EPYC)."]}}